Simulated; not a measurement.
{"formula": "Mo3Rh2Ir3", "space_group": "Immm", "property": "orbital make-up of the electronic states", "method": {"name": "r²SCAN, with Löwdin's projections of the states", "program": "our DFT code", "known_error": "In our tests on 61 crystals, our DFT code and VASP agreed within 0.05 eV on a centre and 1 point on a share nine times in ten, but another choice of orbitals often changes a share by 10 to 60% of itself, and typically moves a centre by 0.1 eV, or by 0.3 for an early metal's d and 0.7 for a metal's p."}, "notes": ["Our DFT code projects the states on free atoms' orbitals, made orthogonal by Löwdin's method, and our own script averages over energy, so counts and shares are approximate.", "A shell's centre is the mean energy of the middle 80% of its filled states, over all its element's atoms, and its marks are the means around their 10% and 90% points. Its count includes its share of the bonds, so a formally empty shell has one too.", "Energies are from the Fermi level, and states are counted down to −12 eV, or −17 for Mo 4d. A shell may have gaps between its marks, so its centre is a mean and needn't be a level. Weight in a distant band can pull a mark far out, and the centre too.", "Densities of states are of both spins, and are converged to about 5%, except beside narrow peaks and in dips. Those at the Fermi level are averaged over about 0.1 eV, so beside a steep edge they take in its tail.", "The rest of the states lies in shells that aren't named, such as most elements' outer s, or in no orbital, as between the atoms. Most metals' empty p shells aren't projected on, so their neighbours' counts and shares take in part of that weight.", "These states are calculated without spin–orbit coupling, which would split Ir 5d."], "values": {"filled_shells": {"Mo 4d": {"electrons_per_atom": 5.1, "centre_eV": -3.16, "lower_mark_eV": -6.0, "upper_mark_eV": -0.7}, "Rh 4d": {"electrons_per_atom": 8.2, "centre_eV": -3.19, "lower_mark_eV": -5.6, "upper_mark_eV": -1.0}, "Ir 5d": {"electrons_per_atom": 7.8, "centre_eV": -3.62, "lower_mark_eV": -5.9, "upper_mark_eV": -1.1}}, "states_at_the_fermi_level_per_eV_per_atom": 0.68, "mean_states_per_eV_per_atom_in_ranges_from_the_fermi_level": {"−1.5 to 0 eV": 0.93, "−0.3 to 0 eV": 0.65, "0 to 0.3 eV": 0.69, "0 to 1.5 eV": 0.88}, "shares_at_the_fermi_level_percent": {"Mo 4d": 45, "Ir 5d": 27, "Rh 4d": 19, "the rest": 9}, "states_at_the_fermi_level_per_eV_per_atom_of_its_element": {"Mo 4d": 0.82, "Rh 4d": 0.51, "Ir 5d": 0.49}}, "structure": {"cell": {"a": 3.867, "b": 3.874, "c": 15.474}, "sites": [["Mo", "2a", 0, 0, 0], ["Mo", "4j", 0.5, 0, 0.3728], ["Rh", "4i", 0, 0, 0.2514], ["Ir", "2c", 0.5, 0.5, 0], ["Ir", "4j", 0.5, 0, 0.124]], "relaxed_in": "r²SCAN", "starting_structure": "a calculated one from the Alexandria database"}, "ground_state": {"method": "r²SCAN", "program": "our DFT code", "energy_above_hull_meV_per_atom": 63, "magnetic_order": "none"}, "notes_on_the_results": {"notes": ["Within 1.5 eV of the Fermi level the density of states, per eV and atom and averaged over about 0.1 eV, is highest (1.28) at the lower end of that range. Within 1.5 eV of the Fermi level it is lowest (0.63) at −0.20 eV."]}, "run_times": {"this_property": ["Our DFT code, r²SCAN single point with density of states (8 atoms, 10×10×10 k-mesh, 18×18×18 k-mesh for the density of states): 38 s on 16 vCPUs (AMD EPYC)."]}}